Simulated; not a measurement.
{"material": "amorphous Mg₀.₉Ba₀.₁O₁ on monolayer MoS₂", "family": "amorphous insulators on monolayer channels", "design": {"channel": "MoS2", "host": "Mg", "guest": "Ba", "share": 0.1, "nitrogen": 0}, "what": "one periodic stack of amorphous Mg₀.₉Ba₀.₁O₁ and monolayer MoS₂, with two interfaces", "formula": "Ba7Mg63Mo12H8O74S24", "method": "A stack is periodic, with one perfect trigonal prismatic sheet of 12 formula units between the two faces of a film of the insulator. The film was melted and quenched alone by the learned potential PET-MAD, with every mass set to 25 u, and four hydrogens on each face, which extra anions balance (two H₂O in an oxide). Restraints kept it within 21 Å, the anions apart, and each hydrogen on an anion near its face. That potential, with D3's dispersion, laid the sheet on the film and set the stack's height. Then r²SCAN+rVV10 relaxed its atoms for up to about eight steps at Γ, and r²SCAN at one other k-point lined up the sheet and the film's middle by the potentials at their atoms. The insulator's edges are medians over 6 cells of the glass alone, which PET-MAD quenched and r²SCAN relaxed. They are from PBE0 with 1/ε∞ of exact exchange, in one snapshot of PET-MAD's zero-point and 300 K vibrations. The sheet is cut from the 2H crystal, as r²SCAN+rVV10 relaxes that. Its edges are the free sheet's in HSE06, each moved as spin–orbit coupling moves r²SCAN's. The code is our DFT code, but for the crystal, the spin–orbit shifts and the glass's ε∞, which are VASP's.", "check_against_measurements": {"summary": "This method failed its check, against 20 barriers for holes by photoemission on MoS₂ and WS₂ of one or more layers. A change of insulator was 1.31 eV off (root mean square), where 0.5 was allowed and predicting no change gives 1.28. The values were 1.0 eV off, and the worst, one each of TiO₂ and ZnO, 2.5 eV. Three changes of channel on silica were 0.95 eV off, against 0.57. Six conduction edges by internal photoemission were from 0.4 eV too low to 1.4 eV too high. These figures are from before hydrogen was tethered to the anions in the melt. The channel's gap, which the barrier for electrons subtracts, is unchecked, as are the density, the permittivity and the bonds.", "properties": {}}, "caveats": ["The barriers rest on the dipoles of the film's faces, which the potential and the assumed amount of hydrogen set, and the standard errors leave that out. The potential feels no long-range field, and nothing keeps a film unpolarised. So a stack's barriers are for the film's middle, between faces whose own can differ by 2 eV. An insulator that is grown on a sheet may meet it quite differently, and its screening of the sheet's gap isn't included.", "A stack has a gap if r²SCAN gives it over 0.3 eV at its one k-point. The others are averaged in, and the mean is unsound if they are the majority.", "By our own rule, a cell is partly crystallised if its cations' strongest Bragg peak is over half a perfect crystal's. Glassy ones have 0.15 to 0.4 of it, and some lie between.", "The hybrid's gaps of these glasses can miss those of real films by about 2 eV either way. Silica's is 9.9 eV against a measured 8.9 (Afanas'ev and Stesmans, 2000).", "The quick quench leaves defects in some films, such as molecules of water, or silicon with under four anions."], "this_stack": {"electron_barrier_ev": 3.642, "hole_barrier_ev": -0.212, "r2scan_gap_at_one_k_point_ev": 0.159}, "mean_of_all_stacks": {"electron_barrier_ev": 3.234, "hole_barrier_ev": 0.196, "percent_with_a_gap": 68.75}, "partly_crystallised": false, "strongest_bragg_peak_of_the_cations": 0.205, "closest_pair_across_without_hydrogen": {"atoms": "S–O", "angstrom": 2.68}, "hydrogens_on_no_anion": 0, "oxygens_with_two_or_more_hydrogens": 0, "quench_ps": 15.0, "structure_from_learned_potential": {"lattice_angstrom": [[11.0, 0.0, 0.0], [-5.5, 9.526, 0.0], [0.0, 0.0, 26.178]], "sites_fractional": [["Mo", 0.1832, 0.6717, 0.0568], ["S", 0.8486, 0.3378, 0.9969], ["S", 0.8489, 0.3375, 0.116], ["Mo", 0.3467, 0.0039, 0.057], ["S", 0.0161, 0.6718, 0.9985], ["S", 0.0169, 0.6723, 0.1153], ["Mo", 0.182, 0.1704, 0.0567], ["S", 0.8491, 0.8376, 0.9975], ["S", 0.8471, 0.8378, 0.1165], ["Mo", 0.3478, 0.5043, 0.0564], ["S", 0.0157, 0.1713, 0.9973], ["S", 0.016, 0.1726, 0.1157], ["Mo", 0.5152, 0.8401, 0.0563], ["S", 0.1815, 0.5047, 0.9974], ["S", 0.1816, 0.5047, 0.1159], ["Mo", 0.5149, 0.3389, 0.0562], ["S", 0.1799, 0.0027, 0.9979], ["S", 0.1815, 0.0052, 0.1168], ["Mo", 0.6829, 0.6727, 0.0563], ["S", 0.3475, 0.3371, 0.9971], ["S", 0.3492, 0.3386, 0.1159], ["Mo", 0.8478, 0.004, 0.0567], ["S", 0.5156, 0.6725, 0.9973], ["S", 0.5153, 0.6734, 0.1147], ["Mo", 0.6834, 0.1717, 0.0565], ["S", 0.3478, 0.8389, 0.9973], ["S", 0.3489, 0.8385, 0.1161], ["Mo", 0.8484, 0.5037, 0.0566], ["S", 0.5149, 0.1714, 0.9979], ["S", 0.5162, 0.1728, 0.1152], ["Mo", 0.0145, 0.8387, 0.0575], ["S", 0.6821, 0.5054, 0.997], ["S", 0.6813, 0.506, 0.115], ["Mo", 0.0146, 0.3382, 0.0564], ["S", 0.6821, 0.0054, 0.997], ["S", 0.6812, 0.0054, 0.116], ["O", 0.1238, 0.471, 0.3843], ["O", 0.691, 0.2298, 0.5955], ["O", 0.8755, 0.5427, 0.2211], ["Mg", 0.8223, 0.8337, 0.5034], ["Mg", 0.0645, 0.2425, 0.2684], ["O", 0.9193, 0.6113, 0.7841], ["Mg", 0.8322, 0.8204, 0.6474], ["O", 0.9836, 0.2446, 0.6049], ["O", 0.2405, 0.4969, 0.6762], ["O", 0.6811, 0.3424, 0.7099], ["Mg", 0.5604, 0.6969, 0.4432], ["O", 0.065, 0.2802, 0.4802], ["O", 0.2827, 0.2772, 0.6403], ["Mg", 0.3212, 0.4608, 0.2649], ["O", 0.8109, 0.7588, 0.5759], ["Ba", 0.9434, 0.4703, 0.5812], ["Mg", 0.4285, 0.0344, 0.3153], ["Mg", 0.0623, 0.3945, 0.8154], ["O", 0.9163, 0.9679, 0.8794], ["O", 0.8893, 0.0879, 0.2327], ["O", 0.3316, 0.8232, 0.3222], ["Mg", 0.1984, 0.0865, 0.6793], ["Mg", 0.8932, 0.9503, 0.2829], ["Mg", 0.3883, 0.5626, 0.5325], ["Mg", 0.1364, 0.4753, 0.467], ["O", 0.5327, 0.311, 0.3301], ["Mg", 0.3285, 0.4884, 0.3941], ["O", 0.9509, 0.62, 0.661], ["Mg", 0.2143, 0.6059, 0.3197], ["Mg", 0.5273, 0.8214, 0.6544], ["Mg", 0.6544, 0.0649, 0.4203], ["Mg", 0.661, 0.5626, 0.5674], ["O", 0.2636, 0.0414, 0.3358], ["Mg", 0.287, 0.6216, 0.6193], ["O", 0.425, 0.4754, 0.7459], ["Mg", 0.0002, 0.5552, 0.3877], ["Mg", 0.7531, 0.5311, 0.681], ["O", 0.695, 0.879, 0.3105], ["Mg", 0.3307, 0.2403, 0.3394], ["Mg", 0.5199, 0.4492, 0.4815], ["O", 0.0913, 0.7604, 0.4019], ["O", 0.7249, 0.6143, 0.3039], ["O", 0.0111, 0.9047, 0.7949], ["Mg", 0.3728, 0.9594, 0.6984], ["Mg", 0.5702, 0.9328, 0.7793], ["O", 0.1378, 0.4456, 0.2647], ["O", 0.6693, 0.428, 0.5134], ["O", 0.6079, 0.0827, 0.3482], ["O", 0.7822, 0.781, 0.4282], ["O", 0.7373, 0.9376, 0.6364], ["O", 0.3945, 0.0755, 0.242], ["O", 0.2565, 0.1055, 0.8906], ["Mg", 0.1267, 0.3029, 0.6594], ["Mg", 0.6962, 0.2909, 0.3444], ["O", 0.2156, 0.5868, 0.7954], ["Mg", 0.3334, 0.6003, 0.7382], ["O", 0.1723, 0.8815, 0.7119], ["O", 0.7721, 0.9703, 0.7762], ["O", 0.7123, 0.201, 0.4774], ["Mg", 0.7286, 0.8915, 0.8475], ["Mg", 0.0534, 0.8927, 0.5659], ["O", 0.252, 0.2549, 0.2688], ["O", 0.6722, 0.6955, 0.8209], ["Mg", 0.096, 0.9292, 0.8713], ["O", 0.4806, 0.6457, 0.6113], ["Mg", 0.5958, 0.6774, 0.2906], ["O", 0.0665, 0.1738, 0.7171], ["O", 0.5937, 0.6573, 0.5138], ["O", 0.5083, 0.053, 0.7523], ["Mg", 0.2438, 0.2605, 0.8722], ["Mg", 0.1368, 0.7757, 0.648], ["Mg", 0.9826, 0.0708, 0.784], ["O", 0.3601, 0.3677, 0.5286], ["O", 0.132, 0.26, 0.8176], ["O", 0.5777, 0.8641, 0.4126], ["O", 0.0234, 0.8816, 0.2743], ["Mg", 0.2094, 0.9666, 0.7788], ["O", 0.405, 0.6044, 0.3243], ["O", 0.0293, 0.9504, 0.6376], ["O", 0.5601, 0.9052, 0.8532], ["Mg", 0.9522, 0.054, 0.5952], ["O", 0.8045, 0.9939, 0.5339], ["Ba", 0.2425, 0.7916, 0.4835], ["O", 0.7879, 0.4524, 0.3922], ["Mg", 0.0924, 0.6653, 0.8257], ["Mg", 0.9738, 0.7488, 0.7285], ["O", 0.4094, 0.4512, 0.8731], ["Mg", 0.5946, 0.2198, 0.5302], ["O", 0.0691, 0.5118, 0.877], ["O", 0.3084, 0.1546, 0.7495], ["Mg", 0.4297, 0.471, 0.6593], ["Mg", 0.5007, 0.8297, 0.3448], ["Mg", 0.7839, 0.4104, 0.7817], ["O", 0.3436, 0.5988, 0.4598], ["Mg", 0.6467, 0.5008, 0.3655], ["Mg", 0.6786, 0.7695, 0.7503], ["O", 0.5958, 0.3519, 0.8124], ["O", 0.0359, 0.6202, 0.3114], ["O", 0.5991, 0.4552, 0.6303], ["Mg", 0.8687, 0.1514, 0.4856], ["Mg", 0.3213, 0.2022, 0.5774], ["Mg", 0.8593, 0.7209, 0.8243], ["O", 0.8794, 0.3063, 0.7867], ["Mg", 0.1569, 0.8337, 0.3354], ["O", 0.1738, 0.8109, 0.5752], ["O", 0.9928, 0.5324, 0.473], ["O", 0.391, 0.094, 0.6433], ["O", 0.121, 0.1063, 0.5533], ["Mg", 0.5356, 0.4925, 0.8093], ["O", 0.5253, 0.9091, 0.5725], ["O", 0.2336, 0.8685, 0.8368], ["Mg", 0.1469, 0.3047, 0.5491], ["O", 0.7816, 0.7107, 0.7084], ["Mg", 0.7716, 0.1053, 0.3006], ["Mg", 0.3792, 0.9574, 0.5885], ["O", 0.9562, 0.1226, 0.3246], ["Mg", 0.2481, 0.2926, 0.7547], ["Ba", 0.4718, 0.0941, 0.8664], ["O", 0.0112, 0.8595, 0.493], ["Ba", 0.3559, 0.6746, 0.8771], ["O", 0.2307, 0.2845, 0.3878], ["Ba", 0.5973, 0.3662, 0.2355], ["Ba", 0.8138, 0.181, 0.7085], ["O", 0.3931, 0.0995, 0.532], ["Mg", 0.0364, 0.2497, 0.3874], ["O", 0.501, 0.5609, 0.229], ["O", 0.5184, 0.5112, 0.4129], ["Mg", 0.9348, 0.7442, 0.4352], ["Mg", 0.7761, 0.9217, 0.3857], ["O", 0.9697, 0.725, 0.8831], ["Mg", 0.7145, 0.0687, 0.585], ["O", 0.7991, 0.2923, 0.2846], ["O", 0.5137, 0.7802, 0.7286], ["Mg", 0.5776, 0.267, 0.6437], ["Mg", 0.9102, 0.6775, 0.2776], ["Mg", 0.5105, 0.234, 0.7522], ["Mg", 0.9663, 0.4579, 0.2631], ["Ba", 0.196, 0.1164, 0.4621], ["O", 0.1997, 0.5166, 0.5559], ["Mg", 0.2073, 0.0541, 0.2643], ["O", 0.8488, 0.1055, 0.4146], ["O", 0.336, 0.8032, 0.6526], ["Mg", 0.793, 0.4052, 0.4636], ["Mg", 0.6362, 0.8083, 0.5691], ["H", 0.5055, 0.5953, 0.1948], ["H", 0.8642, 0.0783, 0.1972], ["H", 0.3975, 0.0208, 0.214], ["H", 0.9092, 0.5801, 0.1876], ["H", 0.0014, 0.481, 0.9039], ["H", 0.4702, 0.4625, 0.9013], ["H", 0.9221, 0.0113, 0.9118], ["H", 0.9363, 0.6789, 0.9152]]}, "structure_after_r2scan": {"lattice_angstrom": [[11.0, 0.0, 0.0], [-5.5, 9.526, 0.0], [0.0, 0.0, 26.178]], "sites_fractional": [["Mo", 0.2236, 0.6822, 0.0543], ["S", 0.8903, 0.3492, 0.994], ["S", 0.89, 0.3491, 0.1137], ["Mo", 0.3878, 0.0153, 0.0544], ["S", 0.0575, 0.6833, 0.9949], ["S", 0.0568, 0.6822, 0.1135], ["Mo", 0.223, 0.1809, 0.0541], ["S", 0.8913, 0.8503, 0.9941], ["S", 0.8884, 0.8486, 0.1139], ["Mo", 0.3897, 0.5153, 0.0536], ["S", 0.0574, 0.1824, 0.9942], ["S", 0.0567, 0.1824, 0.1135], ["Mo", 0.5567, 0.8504, 0.0531], ["S", 0.2227, 0.5152, 0.9944], ["S", 0.2239, 0.5153, 0.1137], ["Mo", 0.5564, 0.3496, 0.0534], ["S", 0.2218, 0.015, 0.9945], ["S", 0.2223, 0.0157, 0.1146], ["Mo", 0.7241, 0.6836, 0.0529], ["S", 0.3883, 0.347, 0.9942], ["S", 0.3901, 0.3489, 0.1135], ["Mo", 0.8898, 0.0153, 0.0539], ["S", 0.5562, 0.6828, 0.9932], ["S", 0.5573, 0.684, 0.112], ["Mo", 0.724, 0.1829, 0.0537], ["S", 0.3884, 0.8496, 0.9941], ["S", 0.3906, 0.8494, 0.1136], ["Mo", 0.8895, 0.5154, 0.0537], ["S", 0.5559, 0.1819, 0.9944], ["S", 0.557, 0.1832, 0.1133], ["Mo", 0.0562, 0.8496, 0.0547], ["S", 0.7239, 0.5163, 0.9934], ["S", 0.7222, 0.5169, 0.1124], ["Mo", 0.0566, 0.3491, 0.054], ["S", 0.7242, 0.0166, 0.9937], ["S", 0.7226, 0.0157, 0.113], ["O", 0.1138, 0.4655, 0.3825], ["O", 0.6821, 0.229, 0.5971], ["O", 0.8726, 0.5404, 0.2183], ["Mg", 0.8153, 0.8323, 0.5045], ["Mg", 0.0569, 0.2369, 0.266], ["O", 0.9079, 0.6095, 0.7884], ["Mg", 0.8238, 0.819, 0.6491], ["O", 0.9744, 0.244, 0.606], ["O", 0.2367, 0.4904, 0.6767], ["O", 0.6648, 0.3374, 0.7128], ["Mg", 0.5523, 0.6941, 0.443], ["O", 0.0518, 0.2751, 0.4791], ["O", 0.2771, 0.2692, 0.6436], ["Mg", 0.3136, 0.4564, 0.2642], ["O", 0.8031, 0.7591, 0.5773], ["Ba", 0.9322, 0.4676, 0.5811], ["Mg", 0.419, 0.0279, 0.3124], ["Mg", 0.0511, 0.3942, 0.8158], ["O", 0.9027, 0.9803, 0.8878], ["O", 0.8858, 0.0827, 0.2295], ["O", 0.3232, 0.8171, 0.3186], ["Mg", 0.2001, 0.0813, 0.681], ["Mg", 0.8848, 0.9461, 0.2813], ["Mg", 0.3763, 0.5595, 0.5313], ["Mg", 0.1247, 0.4705, 0.4643], ["O", 0.5225, 0.3056, 0.3275], ["Mg", 0.3208, 0.4835, 0.3934], ["O", 0.9376, 0.614, 0.6645], ["Mg", 0.2053, 0.6, 0.3186], ["Mg", 0.5202, 0.8224, 0.6544], ["Mg", 0.6398, 0.0591, 0.4193], ["Mg", 0.6529, 0.5612, 0.5681], ["O", 0.2538, 0.034, 0.3328], ["Mg", 0.2785, 0.6159, 0.6201], ["O", 0.4177, 0.4766, 0.7475], ["Mg", 0.9897, 0.5504, 0.3874], ["Mg", 0.7371, 0.5247, 0.6817], ["O", 0.6868, 0.874, 0.3091], ["Mg", 0.3193, 0.2327, 0.338], ["Mg", 0.5113, 0.4475, 0.4816], ["O", 0.0836, 0.7566, 0.4019], ["O", 0.7144, 0.6043, 0.3017], ["O", 0.9944, 0.9073, 0.8017], ["Mg", 0.3609, 0.9394, 0.7068], ["Mg", 0.5651, 0.9366, 0.7835], ["O", 0.1293, 0.4407, 0.262], ["O", 0.6607, 0.4261, 0.5137], ["O", 0.5967, 0.0759, 0.3462], ["O", 0.7774, 0.7816, 0.4288], ["O", 0.7332, 0.939, 0.6377], ["O", 0.3872, 0.071, 0.2385], ["O", 0.2389, 0.1055, 0.8984], ["Mg", 0.1188, 0.2973, 0.6596], ["Mg", 0.6855, 0.284, 0.3426], ["O", 0.2103, 0.5849, 0.7941], ["Mg", 0.3302, 0.6033, 0.7366], ["O", 0.1582, 0.8675, 0.7185], ["O", 0.7626, 0.973, 0.7801], ["O", 0.6957, 0.1935, 0.4777], ["Mg", 0.7216, 0.8932, 0.8515], ["Mg", 0.0445, 0.8898, 0.5688], ["O", 0.245, 0.2499, 0.266], ["O", 0.6636, 0.6976, 0.8237], ["Mg", 0.073, 0.9314, 0.8767], ["O", 0.4735, 0.6435, 0.6123], ["Mg", 0.5881, 0.6724, 0.2901], ["O", 0.05, 0.1822, 0.7205], ["O", 0.5841, 0.654, 0.5141], ["O", 0.482, 0.0452, 0.764], ["Mg", 0.2428, 0.2641, 0.8718], ["Mg", 0.1263, 0.7673, 0.6521], ["Mg", 0.9718, 0.0745, 0.786], ["O", 0.3468, 0.3649, 0.5275], ["O", 0.1217, 0.2624, 0.8211], ["O", 0.5679, 0.859, 0.4111], ["O", 0.0127, 0.8764, 0.2695], ["Mg", 0.1893, 0.9636, 0.783], ["O", 0.3967, 0.5983, 0.323], ["O", 0.0232, 0.9493, 0.641], ["O", 0.5497, 0.9033, 0.858], ["Mg", 0.9388, 0.0513, 0.597], ["O", 0.7921, 0.991, 0.5341], ["Ba", 0.2281, 0.7843, 0.4875], ["O", 0.7763, 0.4427, 0.3906], ["Mg", 0.0951, 0.667, 0.817], ["Mg", 0.9561, 0.7381, 0.7295], ["O", 0.4045, 0.454, 0.8747], ["Mg", 0.5844, 0.2195, 0.532], ["O", 0.0564, 0.5232, 0.8758], ["O", 0.2883, 0.1524, 0.7552], ["Mg", 0.4217, 0.4681, 0.6597], ["Mg", 0.4911, 0.8246, 0.3433], ["Mg", 0.7683, 0.4063, 0.784], ["O", 0.3331, 0.5939, 0.4587], ["Mg", 0.6369, 0.4938, 0.3646], ["Mg", 0.6728, 0.7744, 0.7526], ["O", 0.581, 0.3488, 0.8154], ["O", 0.0264, 0.6151, 0.3106], ["O", 0.5875, 0.4491, 0.6302], ["Mg", 0.8548, 0.1461, 0.4844], ["Mg", 0.3098, 0.2082, 0.5769], ["Mg", 0.8485, 0.7171, 0.8291], ["O", 0.8668, 0.3058, 0.7893], ["Mg", 0.15, 0.8267, 0.3353], ["O", 0.1643, 0.8076, 0.5795], ["O", 0.9809, 0.5277, 0.4717], ["O", 0.3863, 0.0809, 0.6542], ["O", 0.1083, 0.1055, 0.5554], ["Mg", 0.5283, 0.4947, 0.8097], ["O", 0.5138, 0.9054, 0.5781], ["O", 0.2088, 0.8622, 0.8422], ["Mg", 0.1296, 0.3033, 0.5484], ["O", 0.7669, 0.7058, 0.7099], ["Mg", 0.7627, 0.1007, 0.3005], ["Mg", 0.3688, 0.9561, 0.5939], ["O", 0.9484, 0.1191, 0.3224], ["Mg", 0.2352, 0.2966, 0.7554], ["Ba", 0.4569, 0.0866, 0.8662], ["O", 0.0062, 0.8574, 0.4952], ["Ba", 0.3479, 0.6698, 0.8762], ["O", 0.2214, 0.2789, 0.3867], ["Ba", 0.5904, 0.3636, 0.2352], ["Ba", 0.8068, 0.1807, 0.7084], ["O", 0.3838, 0.1004, 0.539], ["Mg", 0.0267, 0.245, 0.3859], ["O", 0.4927, 0.5583, 0.2272], ["O", 0.512, 0.5086, 0.4125], ["Mg", 0.9299, 0.7438, 0.4366], ["Mg", 0.7661, 0.9177, 0.3856], ["O", 0.9307, 0.7347, 0.8979], ["Mg", 0.7034, 0.067, 0.5857], ["O", 0.7855, 0.2853, 0.2813], ["O", 0.5083, 0.7886, 0.7305], ["Mg", 0.564, 0.2597, 0.6456], ["Mg", 0.9022, 0.6731, 0.2763], ["Mg", 0.4915, 0.2287, 0.7543], ["Mg", 0.9567, 0.4518, 0.263], ["Ba", 0.1867, 0.1163, 0.464], ["O", 0.1894, 0.5156, 0.556], ["Mg", 0.1986, 0.0474, 0.262], ["O", 0.8357, 0.1038, 0.4124], ["O", 0.3212, 0.7892, 0.6577], ["Mg", 0.7806, 0.3992, 0.4627], ["Mg", 0.6262, 0.8051, 0.5696], ["H", 0.5005, 0.5988, 0.194], ["H", 0.8568, 0.07, 0.1944], ["H", 0.3911, 0.0115, 0.2124], ["H", 0.9213, 0.5875, 0.1876], ["H", 0.9741, 0.4814, 0.8971], ["H", 0.4729, 0.4657, 0.9001], ["H", 0.9285, 0.0669, 0.9052], ["H", 0.9721, 0.6761, 0.9024]]}, "definitions": "The barrier for holes is the channel's valence edge less the insulator's, and that for electrons is the insulator's conduction edge less the channel's. By our own rule, the glass's valence edge passes over one filled level for every 20 anions, which in oxides usually puts it 0.2 to 0.7 eV under the highest, and with nitrogen can put it further. Its conduction edge passes over up to as many empty levels that are spread over fewer than ten atoms.", "run_times": ["r²SCAN and HSE06 on the channel in our DFT code, 2 runs (3 to 12 atoms): 8 to 30 s each on 16 vCPUs (AMD EPYC, Intel Xeon).", "melt, quench and vibrations of the glass with PET-MAD, 6 runs (126 atoms): 1,960 to 3,613 s each on 4 vCPUs (AMD EPYC).", "r²SCAN relaxation of the glass in our DFT code, 6 runs (126 atoms): 153 to 312 s each on 16 vCPUs (AMD EPYC, Intel Xeon).", "levels of the glass in our DFT code, once with HSE06 and twice with dielectric-dependent PBE0, 6 runs (126 atoms): 444 to 692 s each on 16 vCPUs (AMD EPYC).", "melt and quench of the film with PET-MAD, 16 runs (152 atoms): 1,281 to 3,345 s each on 4 vCPUs (AMD EPYC, Intel Xeon).", "relaxation of the sheet on the film with PET-MAD and D3, 16 runs (188 atoms): 494 to 800 s each on 4 vCPUs (AMD EPYC).", "r²SCAN+rVV10 relaxation of the stack in our DFT code, 16 runs (188 atoms): 93 to 398 s each on 16 vCPUs (AMD EPYC, Intel Xeon)."]}